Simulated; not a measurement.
{"formula": "TlAlS2", "space_group": "C2/c", "property": "phonon spectrum", "method": {"name": "harmonic phonons by finite displacements in r²SCAN+rVV10", "program": "The DFT code for the forces and phonopy 4.13 for the interpolation, with our own scripts for the force constants and sums", "known_error": "In our tests of r²SCAN on insulators without moments, the highest optical frequency at Γ, without any longitudinal shift, was typically 1.3% from the measured one (91 crystals) and the entropy at 298 K 1.2% (62), with nine in ten within about 6 and 4%, but one soft polar mode was 30% too low."}, "notes": ["The force constants are from frozen waves at 6 distinct wavevectors, on a superlattice that is at least 14 Å across.", "The LO–TO splitting is from Born charges and ε∞ found by perturbation theory with r²SCAN.", "The optical frequencies at Γ are without the shift of the longitudinal modes.", "The sums over the modes are given whether or not the crystal survives to each temperature, and leave out anharmonicity and thermal expansion.", "An instability between the calculated wavevectors could be missed, as could a weak one to a uniform strain.", "The Debye temperature is that of a Debye spectrum with the same mean frequency, and can lie far from the usual one, which rests on the sound waves.", "The dispersion's lines are in the reciprocal axes of the conventional cell, and run from Γ up to the wave that doubles the primitive cell. A point with * is interpolated, which is least sure for the lowest branches, and can make a real mode imaginary. At ζ = 0 the longitudinal modes have their shift for that direction. Only the lowest and the highest modes are listed, and … stands for the rest.", "Wavevectors q are in the reciprocal axes of the conventional cell.", "The vibrations are calculated without spin–orbit coupling, which can shift them with such heavy atoms.", "The remaining notes are on the crystal's structure and ground state.", "The gap in r²SCAN+rVV10 is typically 20 to 30% too narrow, by our tests.", "With spin–orbit coupling a gap in r²SCAN+rVV10 is usually too narrow, so it needn't be nearer the real one than the gap without."], "caution": "Some of these results are doubtful; see the notes after them.", "structure": {"cell": {"a": 10.259, "b": 10.257, "c": 15.133, "beta": 99.88}, "sites": [["Tl", "8f", 0.0361, 0.1881, 0.3886], ["Tl", "8f", 0.2155, 0.439, 0.1131], ["Al", "8f", 0.102, 0.1886, 0.6632], ["Al", "8f", 0.1453, 0.4357, 0.8378], ["S", "4e", 0, 0.4344, 0.25], ["S", "4e", 0, 0.9419, 0.25], ["S", "8f", 0.0437, 0.3124, 0.9287], ["S", "8f", 0.2062, 0.0631, 0.5748], ["S", "8f", 0.246, 0.1884, 0.2488]], "relaxed_in": "r²SCAN+rVV10", "starting_structure": "a calculated one from the Materials Project"}, "values": {"has_imaginary_modes": null, "highest_frequency_cm-1": 509, "optical_frequencies_at_gamma_cm-1": [18, 18, 18, 18, 22, 22, 24, 24, 28, 28, 34, 34, 38, 39, 40, 41, 46, 47, 48, 48, 57, 57, 59, 59, 64, 77, 85, 85, 91, 92, 92, 97, 97, 99, 99, 105, 105, 139, 139, 146, 146, 149, 149, 153, 157, 166, 167, 168, 168, 168, 168, 175, 178, 210, 210, 210, 210, 224, 225, 232, 232, 327, 327, 345, 345, 349, 349, 349, 349, 421, 421, 422, 422, 424, 424, 424, 424, 428, 428, 430, 430, 437, 437, 441, 441, 449, 449, 449, 450, 472, 473, 485, 499], "highest_longitudinal_frequency_at_gamma_cm-1": 509, "frequencies_at_zone_boundary_cm-1": {"q = (0, 0, 1/2)": [8, 8, 18, 18, 18, 18, 20, 20, 27, 27, 28, 28, 34, 34, 37, 37, 40, 40, 42, 42, 44, 44, 50, 50, 57, 57, 58, 58, 89, 89, 89, 89, 98, 98, 98, 98, 104, 104, 105, 105, 139, 139, 146, 146, 149, 149, 155, 155, 167, 167, 168, 168, 168, 168, 179, 179, 210, 210, 210, 210, 224, 224, 233, 233, 327, 327, 346, 346, 349, 349, 349, 349, 421, 421, 422, 422, 424, 424, 424, 424, 428, 428, 430, 430, 437, 437, 441, 441, 449, 449, 450, 450, 478, 478, 505, 505], "q = (1/2, 1/2, 0)": [19, 20, 22, 23, 26, 26, 27, 27, 31, 31, 33, 33, 38, 38, 42, 43, 46, 47, 50, 50, 54, 55, 56, 56, 58, 58, 60, 60, 74, 76, 86, 88, 90, 92, 97, 98, 123, 124, 133, 136, 144, 148, 149, 149, 156, 156, 157, 158, 160, 161, 168, 171, 172, 174, 203, 203, 206, 206, 212, 215, 218, 218, 227, 227, 323, 323, 326, 326, 341, 342, 342, 343, 422, 422, 424, 424, 428, 428, 429, 429, 431, 433, 441, 441, 443, 444, 444, 444, 446, 446, 455, 457, 473, 474, 478, 485], "q = (1/2, 1/2, 1/2)": [19, 20, 21, 22, 26, 26, 27, 27, 30, 30, 33, 33, 38, 38, 42, 42, 46, 47, 49, 50, 55, 55, 56, 56, 57, 58, 59, 60, 73, 75, 85, 89, 91, 92, 98, 99, 123, 124, 135, 138, 141, 146, 149, 149, 156, 156, 157, 158, 160, 161, 169, 171, 172, 174, 202, 203, 205, 206, 214, 216, 217, 218, 227, 227, 323, 323, 326, 326, 341, 342, 342, 343, 422, 422, 424, 424, 428, 428, 429, 429, 431, 433, 440, 441, 444, 444, 444, 446, 447, 447, 456, 460, 465, 470, 481, 488], "q = (1, 0, 0)": [25, 25, 29, 29, 30, 30, 33, 33, 37, 37, 42, 42, 44, 44, 44, 45, 45, 45, 46, 48, 48, 48, 50, 50, 61, 62, 71, 71, 72, 72, 95, 95, 117, 118, 128, 130, 130, 132, 137, 137, 138, 141, 141, 142, 144, 144, 161, 161, 163, 164, 185, 185, 200, 200, 204, 204, 208, 208, 213, 213, 213, 213, 219, 219, 318, 318, 320, 320, 320, 320, 339, 339, 426, 426, 429, 429, 430, 430, 430, 431, 434, 435, 437, 438, 443, 443, 450, 452, 456, 456, 458, 461, 462, 464, 465, 466], "q = (1, 0, 1/2)": [26, 26, 29, 29, 30, 30, 32, 32, 38, 38, 42, 42, 43, 43, 44, 44, 46, 46, 47, 47, 48, 48, 50, 50, 62, 62, 71, 71, 71, 71, 95, 95, 118, 118, 128, 128, 133, 133, 134, 134, 140, 140, 142, 142, 144, 144, 160, 160, 164, 164, 185, 185, 202, 202, 202, 202, 208, 208, 213, 213, 213, 213, 220, 220, 319, 319, 319, 319, 320, 320, 339, 339, 426, 426, 429, 429, 430, 430, 431, 431, 435, 435, 436, 436, 443, 443, 452, 452, 457, 457, 460, 460, 462, 462, 465, 465]}, "dispersion_cm-1": {"(ζ, 0, 0)": {"ζ = 0": [0, 0, 0, 18, 18, 18, 18, 23, 23, 24, 26, 28, 28, 34, 34, 38, 40, 41, 46, 47, 48, 48, "…", 469, 473, 485, 485, 499], "ζ = 1/2*": [18, 23, 23, 24, 25, 25, 29, 31, 31, 31, 34, 34, 35, 37, 40, "…", 462, 463, 471, 478, 479], "ζ = 1": [25, 25, 29, 29, 30, 30, 33, 33, 37, 37, 42, 42, 44, 44, 44, 45, 45, 45, 46, "…", 461, 462, 464, 465, 466]}, "(0, ζ, 0)": {"ζ = 0": [0, 0, 0, 18, 18, 18, 18, 23, 23, 25, 26, 28, 28, 34, 34, 39, 40, 40, 46, 47, 48, 48, "…", 472, 473, 482, 486, 499], "ζ = 1/2*": [19, 22, 23, 24, 25, 25, 29, 30, 31, 32, 34, 34, 35, 37, 40, "…", 462, 465, 472, 478, 479], "ζ = 1": [25, 25, 29, 29, 30, 30, 33, 33, 37, 37, 42, 42, 44, 44, 44, 45, 45, 45, 46, "…", 461, 462, 464, 465, 466]}, "(0, 0, ζ)": {"ζ = 0": [0, 0, 0, 18, 18, 18, 18, 23, 23, 24, 25, 28, 28, 34, 35, 38, 39, 40, 41, 46, 47, 48, "…", 450, 473, 485, 499, 509], "ζ = 1/4*": [6, 6, 18, 18, 18, 18, 19, 21, 21, 26, 26, 28, 28, 34, 35, 39, 39, 41, 41, 45, "…", 449, 449, 474, 483, 501, 508], "ζ = 1/2": [8, 8, 18, 18, 19, 19, 20, 20, 27, 27, 28, 28, 34, 34, 37, 37, 40, 40, 42, 42, 44, 44, 50, 50, 57, 57, 58, 58, 89, 89, "…", 441, 441, 449, 449, 449, 449, 478, 478, 505, 505]}}, "density_of_states": {"bin_width_cm-1": 40, "percent_of_modes": [15, 15, 9, 11, 8, 9, 0, 0, 8, 0, 13, 11, 1]}, "mean_frequency_cm-1": 208, "mean_frequency_by_element_cm-1": {"Tl": 39, "Al": 333, "S": 231}, "debye_temperature_of_the_mean_frequency_K": 400, "widest_gap_cm-1": 85, "branch_groups": [{"branches": 64, "range_cm-1": [0, 233], "kinetic_energy_percent": {"S": 48, "Tl": 37, "Al": 14}}, {"branches": 8, "range_cm-1": [318, 352], "kinetic_energy_percent": {"S": 94}}, {"branches": 24, "range_cm-1": [421, 509], "kinetic_energy_percent": {"Al": 61, "S": 39}}], "zero_point_energy_meV_per_atom": 38.8, "vibrational_free_energy_meV_per_atom": {"50 K": 37, "100 K": 31, "200 K": 7, "298 K": -25, "600 K": -167, "1000 K": -413}, "vibrational_entropy_J_per_K_mol_atoms": {"50 K": 8.1, "100 K": 16.1, "200 K": 27.9, "298 K": 36.3, "600 K": 52.6, "1000 K": 65.1}, "isochoric_heat_capacity_J_per_K_mol_atoms": {"50 K": 9.1, "100 K": 14.1, "200 K": 19.8, "298 K": 22.1, "600 K": 24.2, "1000 K": 24.7}, "isochoric_specific_heat_at_298_K_J_per_g_K": 0.3, "mean_on_site_force_constant_N_per_m": {"Tl": 23, "Al": 209, "S": 134}, "rms_displacement_along_one_axis_at_298_K_Å": null, "rms_displacement_along_one_axis_at_0_K_Å": null, "rms_displacement_by_axis_at_298_K_Å": null}, "ground_state": {"method": "r²SCAN+rVV10", "program": "dft", "energy_above_hull_meV_per_atom": 0, "magnetic_order": "none"}, "notes_on_the_results": {"notes": ["The mode of 8 cm⁻¹ at q = (0, 0, 1/2) is within the calculation's noise of zero, and so might be imaginary.", "The zone's boundary is listed only where a wave doubles the cell. The softest mode there has 71% of its kinetic energy on Tl and 21% on S.", "A mode at Γ or on the zone's boundary is too soft, beside the calculation's noise, to be sure of its frequency or that it's real, so the displacements are unsettled and may be far off, and the sums at 50 to 200 K are less sure than the rest.", "The remaining notes are on the crystal's structure and ground state.", "Learned potentials relaxed some other structures of this formula and put them higher, and DFT didn't calculate them, so one may still be lower."]}, "run_times": {"this_property": ["r²SCAN+rVV10 single point, 220 runs: from 21 s (32 atoms, 64 k-points) to 77 s (64 atoms, 32 k-points) on 16 vCPUs (AMD EPYC), summing to 3.2 h.", "r²SCAN DFPT permittivity and Born charges with their ground state (32 atoms, 24 k-points, further k-points of its own for the field's response): 61 s on 16 vCPUs (AMD EPYC).", "phonopy, phonon spectrum and thermal properties from given force constants (32 atoms): 8 s on 4 vCPUs (AMD EPYC).", "phonopy, phonon density of states from given force constants (32 atoms): 3 s on 4 vCPUs (AMD EPYC).", "phonopy, phonon dispersion from given force constants (32 atoms): 2 s on 4 vCPUs (AMD EPYC).", "Together these used 52 vCPU-hours."]}}